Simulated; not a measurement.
{"formula": "YMnGaO5", "space_group": "Pbam", "property": "dielectric response", "method": {"name": "r²SCAN+U (U = 1.7 eV on Mn) finite displacements for the vibrations and the Born charges, by forces and Berry phases, and HSE06 perturbation theory for the electronic permittivity, at 0 K, in its magnetic order", "program": "dft", "known_error": "In our tests of this method on magnetic insulators in which HSE06 gave a value, most of them with a U, the electronic permittivity was typically 5% from the measured one (12 crystals, whose mean errors reached 10%), and the static one typically 7% (15, many measured at room temperature, whose mean errors reached 21%)."}, "notes": ["Perturbation theory here doesn't take r²SCAN with spin, so the electronic permittivity is HSE06's, on the same structure.", "The indices and the reflectance, at normal incidence, hold well below the gap and above the vibrations, and the polarisability is by Clausius and Mossotti's relation. A single permittivity is a mean over directions, and the single index and the reflectance follow from the mean electronic permittivity. The principal indices are listed lowest first, and the birefringence is their spread.", "Tensors have x along a and y in the plane of a and b, and a Born tensor is that of the atom at its site's listed position, with a row for each direction of the field. An element's sites are numbered in the structure's order.", "The listed frequencies are harmonic, at Γ and transverse, with each degenerate set given once. Stability away from Γ wasn't calculated.", "The remaining notes are on the crystal's structure and ground state.", "In our tests on oxides, the gap in r²SCAN with a U missed measured ones by 0.5 eV on average, and was about as often too wide as too narrow.", "r²SCAN+U can choose the wrong magnetic order, or give one to a crystal that really has none."], "caution": "The crystal's structure or ground state is in some doubt; see the notes after the results.", "values": {"static_permittivity": 13.2, "electronic_permittivity": 4.7, "ionic_permittivity": 8.5, "refractive_index": 2.17, "principal_refractive_indices": [2.026, 2.21, 2.261], "birefringence": 0.235, "reflectance_below_the_gap": 0.136, "electronic_polarisability_Å3_per_formula_unit": 11.5, "static_permittivity_tensor": [[11.7, 0, 0], [0, 14.0, 0], [0, 0, 13.9]], "electronic_permittivity_tensor": [[4.11, 0, 0], [0, 4.88, 0], [0, 0, 5.11]], "born_charges_e": [{"site": "Y", "mean": 3.8, "tensor": [[4.14, 0.48, 0], [0.7, 3.88, 0], [0, 0, 3.38]]}, {"site": "Mn", "mean": 3.94, "tensor": [[2.49, -0.56, 0], [-0.48, 3.74, 0], [0, 0, 5.59]]}, {"site": "Ga", "mean": 3.41, "tensor": [[3.03, -0.27, 0], [-0.03, 3.94, 0], [0, 0, 3.25]]}, {"site": "O1", "mean": -2.37, "tensor": [[-1.86, 0.1, 0], [-0.01, -2.67, 0], [0, 0, -2.57]]}, {"site": "O2", "mean": -2.14, "tensor": [[-1.7, -0.16, 0], [-0.17, -1.81, 0], [0, 0, -2.91]]}, {"site": "O3", "mean": -2.24, "tensor": [[-2.39, -0.75, 0], [-0.82, -1.23, 0], [0, 0, -3.1]]}, {"site": "O4", "mean": -2.2, "tensor": [[-1.85, 0.5, -0.01], [0.47, -2.92, 0.22], [0.13, 0.18, -1.82]]}], "infrared_active_frequencies_cm-1": [112, 125, 164, 165, 175, 190, 191, 212, 219, 265, 274, 278, 315, 335, 343, 370, 374, 383, 386, 418, 443, 465, 482, 484, 495, 505, 549, 554, 578, 579, 608, 642, 647, 650, 741, 754], "permittivity_that_each_adds": [0.03, 0.02, 0.37, 0.23, 0.03, 0.35, 0.08, 0.02, 0.53, 0.38, 0.61, 0.3, 0.01, 0.54, 0.07, 0.07, 0.49, 0.19, 0.15, 0.12, 1.45, 0.09, 0.76, 0.21, 0.92, 0.01, 0.06, 0.0, 0.01, 0.0, 0.03, 0.04, 0.17, 0.12, 0.0, 0.05], "other_optical_frequencies_cm-1": [129, 142, 143, 145, 148, 180, 187, 187, 204, 212, 215, 223, 225, 235, 236, 237, 260, 285, 292, 300, 302, 311, 316, 320, 348, 352, 360, 375, 401, 408, 411, 441, 446, 446, 451, 458, 467, 482, 487, 496, 513, 526, 526, 541, 543, 560, 574, 586, 623, 628, 632, 644, 648, 660, 694, 775, 778], "highest_polar_longitudinal_frequency_cm-1": 786}, "structure": {"cell": {"a": 7.269, "b": 8.466, "c": 5.672}, "sites": [["Y", "4g", 0.1339, 0.3311, 0], ["Mn", "4e", 0, 0, 0.2516], ["Ga", "4h", 0.1081, 0.646, 0.5], ["O", "4f", 0, 0.5, 0.2719], ["O", "4g", 0.1604, 0.057, 0], ["O", "4h", 0.1508, 0.0697, 0.5], ["O", "8i", 0.106, 0.7948, 0.2438]], "relaxed_in": "r²SCAN+U (U = 1.7 eV on Mn)", "starting_structure": "a calculated one from the Materials Project"}, "ground_state": {"method": "r²SCAN+U", "program": "dft", "energy_above_hull_meV_per_atom": 0, "magnetic_order": "ferromagnetic", "kind_of_order_is_decided_in_this_method": false}, "notes_on_the_results": {"notes": ["Of the 8.50 that the ions add to the mean permittivity, 1.45 comes from the vibration at 443 cm⁻¹ (kinetic energy 74% O, 16% Ga and 10% Mn), 0.92 from that at 495 cm⁻¹ (82% O and 17% Mn) and 0.76 from that at 482 cm⁻¹ (79% O and 20% Mn). The lowest vibration that adds 0.1 or more is at 164 cm⁻¹ (46% Y and 36% Ga), and adds 0.37. The polar vibrations' mean frequency, weighted by what each adds and taken over inverse squares, is 301 cm⁻¹.", "The lowest optical vibration's kinetic energy is 34% O, 30% Y, 23% Mn and 14% Ga, and the highest one's 95% O.", "The structure's symmetry forbids piezoelectricity.", "For comparison, the crystal was relaxed again and calculated wholly in PBEsol, with a U of 3.9 eV on Mn. Its volume there is 0.5% smaller. Its gap on the k-mesh is then 1.76 eV. That gives a mean electronic permittivity of 5.57 and a static one of 14.0, with the lowest vibration at 107 cm⁻¹. That relaxation, and any run in PBEsol with phonons or Berry phases, count in this record's times, but not in its values.", "The remaining notes are on the crystal's structure and ground state.", "The magnetic order is undecided, since the lowest states are too close to rank with confidence.", "The gap depends on the order: in r²SCAN+U and on the same k-points, another state, with opposed spins and no net moment, has a gap that is 0.26 eV wider."]}, "run_times": {"this_property": ["r²SCAN+U finite-difference Γ-point phonons with their ground state (32 atoms, 48 k-points, spin-polarised): 11 min on 16 vCPUs (AMD EPYC).", "r²SCAN+U single point with Berry-phase polarisation, 29 runs (32 atoms, 80 k-points, spin-polarised): 22 to 56 s each on 16 vCPUs (AMD EPYC), summing to 21 min.", "HSE06 single point (32 atoms, 3×3×3 k-mesh, spin-polarised): 55 s on 16 vCPUs (AMD EPYC).", "HSE06 DFPT permittivity and Born charges with their ground state (32 atoms, 3×3×3 k-mesh, further k-points of its own for the field's response, spin-polarised): 8.1 min on 32 vCPUs (AMD EPYC).", "PBEsol+U single point (32 atoms, 24 k-points, spin-polarised): 24 s on 4 vCPUs (AMD EPYC).", "PBEsol+U single point (32 atoms, 120 k-points, spin-polarised): 19 s on 16 vCPUs (AMD EPYC).", "PBEsol+U relaxation (32 atoms, 24 k-points, spin-polarised, 6 steps): 18 s on 16 vCPUs (AMD EPYC).", "PBEsol+U single point with band energies, 2 runs (32 atoms, 120 k-points, spin-polarised): 26 s (bands at 22 k-points) and 35 s (bands at 53 k-points) on 16 vCPUs (AMD EPYC).", "PBEsol+U DFPT Γ-point phonons, permittivity and Born charges with their ground state (32 atoms, 48 k-points, further k-points of its own for the field's response, spin-polarised): 3.4 min on 16 vCPUs (AMD EPYC).", "Together these used 14 vCPU-hours."]}}